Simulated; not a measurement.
{"formula": "FeCo3", "space_group": "Fm-3m", "property": "phonon spectrum", "method": {"name": "harmonic phonons by finite displacements in r²SCAN", "program": "The DFT code for the forces and phonopy 4.13 for the interpolation, with our own scripts for the force constants and sums", "known_error": "In our tests on crystals that r²SCAN makes magnetic metals, the highest optical frequency at Γ, without any longitudinal shift, was typically 4% from the measured one and at worst 19% (12 crystals), but it gave a stable ferromagnet (hcp Co) a large imaginary mode in two programs."}, "notes": ["The force constants are from frozen waves at 6 distinct wavevectors, on a superlattice that is at least 11 Å across.", "The electrons are smeared by 0.15 eV, which weakens any anomaly that comes from the Fermi surface.", "The sums over the modes are given whether or not the crystal survives to each temperature, and leave out anharmonicity, thermal expansion, the electrons' part and the spins' part.", "The k-points can move a metal's low modes far: in our tests a denser mesh raised one by half in one metal, and made a large imaginary one real in another.", "An instability that the Fermi surface causes between the calculated wavevectors could be missed, as could a weak one to a uniform strain.", "The Debye temperature is that of a Debye spectrum with the same mean frequency, and can lie far from the usual one, which rests on the sound waves.", "The dispersion's lines are in the reciprocal axes of the conventional cell, and run from Γ up to the wave that doubles the primitive cell. A point with * is interpolated, which is least sure for the lowest branches, and can make a real mode imaginary.", "The remaining notes are on the crystal's structure and ground state.", "r²SCAN puts the magnetic metals Cr, Fe and Co too low in energy beside many of their compounds, so one that has been made can seem unstable, most of all where that element is among its competing phases.", "r²SCAN can give a metal moments that are too large, or that the real one lacks, and can choose the wrong order."], "values": {"has_imaginary_modes": false, "highest_frequency_cm-1": 302, "optical_frequencies_at_gamma_cm-1": [223, 223, 223, 242, 242, 242, 259, 259, 259], "frequencies_at_zone_boundary_cm-1": {"L": [147, 147, 158, 158, 194, 197, 247, 251, 252, 252, 264, 264], "X": [162, 162, 182, 192, 202, 202, 213, 213, 256, 270, 302, 302]}, "dispersion_cm-1": {"(ζ, 0, 0)": {"ζ = 0": [0, 0, 0, 223, 223, 223, 242, 242, 242, 259, 259, 259], "ζ = 1/4*": [58, 58, 81, 205, 205, 221, 233, 242, 242, 255, 272, 272], "ζ = 1/2": [117, 117, 159, 183, 183, 205, 213, 237, 237, 261, 290, 290], "ζ = 3/4*": [165, 165, 172, 172, 187, 197, 224, 228, 228, 271, 299, 299], "ζ = 1": [162, 162, 182, 192, 202, 202, 213, 213, 256, 270, 302, 302]}, "(ζ, ζ, 0)": {"ζ = 0": [0, 0, 0, 223, 223, 223, 242, 242, 242, 259, 259, 259], "ζ = 1/4*": [47, 83, 130, 190, 192, 224, 233, 240, 241, 256, 275, 276], "ζ = 1/2": [105, 149, 162, 171, 212, 215, 223, 226, 233, 269, 280, 283], "ζ = 3/4*": [147, 178, 183, 184, 189, 201, 204, 208, 269, 276, 287, 292], "ζ = 1": [162, 162, 182, 192, 202, 202, 213, 213, 256, 270, 302, 302]}, "(ζ, ζ, ζ)": {"ζ = 0": [0, 0, 0, 223, 223, 223, 242, 242, 242, 259, 259, 259], "ζ = 1/8*": [37, 37, 85, 203, 216, 216, 242, 242, 242, 261, 261, 269], "ζ = 1/4*": [80, 80, 157, 180, 199, 199, 234, 245, 245, 264, 264, 277], "ζ = 3/8*": [120, 120, 175, 178, 178, 214, 219, 249, 249, 265, 265, 270], "ζ = 1/2": [147, 147, 158, 158, 194, 197, 247, 251, 252, 252, 264, 264]}}, "density_of_states": {"bin_width_cm-1": 20, "percent_of_modes": [0, 0, 0, 1, 1, 2, 3, 6, 14, 14, 13, 12, 7, 14, 11, 0]}, "mean_frequency_cm-1": 212, "mean_frequency_by_element_cm-1": {"Fe": 221, "Co": 209}, "debye_temperature_of_the_mean_frequency_K": 406, "widest_gap_cm-1": 0, "zero_point_energy_meV_per_atom": 39.4, "vibrational_free_energy_meV_per_atom": {"50 K": 39, "100 K": 38, "200 K": 25, "298 K": 2, "600 K": -109, "1000 K": -316}, "vibrational_entropy_J_per_K_mol_atoms": {"50 K": 1.0, "100 K": 6.1, "200 K": 17.8, "298 K": 26.5, "600 K": 43.1, "1000 K": 55.6}, "isochoric_heat_capacity_J_per_K_mol_atoms": {"50 K": 3.1, "100 K": 12.3, "200 K": 20.5, "298 K": 22.8, "600 K": 24.4, "1000 K": 24.7}, "isochoric_specific_heat_at_298_K_J_per_g_K": 0.392, "mean_on_site_force_constant_N_per_m": {"Fe": 171, "Co": 161}, "rms_displacement_along_one_axis_at_298_K_Å": {"Fe": 0.065, "Co": 0.065}, "rms_displacement_along_one_axis_at_0_K_Å": {"Fe": 0.039, "Co": 0.039}}, "structure": {"cell": {"a": 5.634}, "sites": [["Fe", "4a", 0, 0, 0], ["Co", "4b", 0.5, 0.5, 0.5], ["Co", "8c", 0.25, 0.25, 0.25]], "relaxed_in": "r²SCAN", "starting_structure": "an ordered model of a disordered alloy, made by putting other elements into a structure from the Materials Project or the Crystallography Open Database and relaxing it with the learned potential PET-OMat"}, "ground_state": {"method": "r²SCAN", "program": "dft", "energy_above_hull_meV_per_atom": 29, "magnetic_order": "ferromagnetic"}, "notes_on_the_results": {"notes": ["The zone's boundary is listed only where a wave doubles the cell. The softest mode there has 56% of its kinetic energy on Co and 44% on Fe, and moves the atoms mostly across the wavevector. Fe moves furthest.", "The spectrum has no gap wider than 6 cm⁻¹.", "The forces are those of its calculated ferromagnetic order at 0 K."]}, "run_times": {"this_property": ["r²SCAN single point (4 atoms, 3,456 k-points, spin-polarised): 13 s on 4 vCPUs (AMD EPYC).", "r²SCAN single point, 11 runs (spin-polarised): from 33 s (4 atoms, 3,456 k-points) to 4.0 min (16 atoms, 864 k-points) on 16 vCPUs (AMD EPYC), summing to 26 min.", "phonopy, phonon spectrum and thermal properties from given force constants (4 atoms): 2 s on 4 vCPUs (AMD EPYC).", "phonopy, phonon density of states from given force constants (4 atoms): 2 s on 4 vCPUs (AMD EPYC).", "phonopy, phonon dispersion from given force constants (4 atoms): 2 s on 4 vCPUs (AMD EPYC).", "Together these used 7.0 vCPU-hours."]}}